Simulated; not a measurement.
{"formula": "NaAg2PO4", "space_group": "I-42m", "property": "relaxed structure and formation energy", "method": {"name": "r²SCAN", "program": "dft", "known_error": "On oxides and halides in our tests, it missed measured formation enthalpies by 0.07 eV per atom and volumes by 1% on average. Its competing phases and elements may have used any of our builds. Put on one zero, their energies agreed within 0.13 meV per atom in nine of ten, but about one magnetic run in fifty ended in another state."}, "notes": ["A learned potential took the relaxation's first steps, and DFT finished it. No distortion of lower symmetry was looked for, except any that an order of spins or orbitals brings, so the crystal may be unstable against one.", "The hull is built from a list of measured and predicted phases of these elements, in the same method. Most of those were relaxed by a learned potential and then loosely by DFT, which in a few left the potential's cell as it was.", "In our tests the cohesive energies of 22 transition metals missed by 0.4 eV per atom on average, and a compound carries its elements' errors in proportion.", "The formation energy is relative to bcc Na, fcc Ag, black P (measured enthalpies usually start from red P or else from white P, which lies higher) and O₂ molecules.", "Our list of phases has no other structure of this formula, so none was compared.", "r²SCAN puts Cu's and Ag's filled d levels too high, so such a compound's gap is typically 0.8 to 1.5 eV too narrow, and can close."], "structure": {"cell": {"a": 5.986, "c": 5.937}, "sites": [["Na", "2a", 0, 0, 0], ["Ag", "4d", 0, 0.5, 0.25], ["P", "2b", 0, 0, 0.5], ["O", "8i", 0.1489, 0.1489, 0.3475]], "relaxed_in": "r²SCAN", "before_relaxation": {"source": "a calculated one from the Open Quantum Materials Database", "space_group": "I-42m", "cell": {"a": 5.985, "c": 5.997}, "sites": [["Na", "2a", 0, 0, 0], ["Ag", "4d", 0, 0.5, 0.25], ["P", "2b", 0, 0, 0.5], ["O", "8i", 0.1501, 0.1501, 0.3481]]}}, "values": {"formation_energy_eV_per_atom": -1.583, "energy_above_hull_meV_per_atom": 32, "cohesive_energy_eV_per_atom": 4.28, "band_gap_eV": 0.76, "gap_is_direct": false, "least_direct_gap_eV": 1.83, "density_g_per_cm3": 5.21, "volume_Å3_per_atom": 13.29, "magnetic_order": "none", "dimensions_of_bonding": 3, "is_polar": false, "nearest_neighbours_Å": {"P–O": 1.55, "Ag–O": 2.36, "Na–O": 2.42}, "neighbours": {"Na": "8 O (4 at 2.42 and 4 at 3.11 Å)", "Ag": "4 O at 2.36 Å and 2 Ag at 2.97 Å [AgO₄, with angles of 93 and 152°]", "P": "4 O at 1.55 Å", "O": "1 P at 1.55 Å, 2 Ag at 2.36 Å and 2 Na at 2.42 and 3.11 Å"}, "shortest_distances_of_other_pairs_Å": {"Na–P": 2.97, "Na–Ag": 3.34}, "lowest_mixture_of_other_formulas": [{"formula": "Ag3PO4", "space_group": "C2/c", "share_of_atoms": 0.5, "formation_energy_eV_per_atom": -1.234, "structure_is_by_analogy": true}, {"formula": "Na4P2O7", "space_group": "P2_12_12_1", "share_of_atoms": 0.406, "formation_energy_eV_per_atom": -2.422, "structure_is_from": "the Materials Project"}, {"formula": "Ag2O", "space_group": "Pn-3m", "share_of_atoms": 0.094, "formation_energy_eV_per_atom": -0.148, "structure_is_from": "the Materials Project"}], "energy_above_that_mixture_meV_per_atom": 32}, "notes_on_the_results": {"notes": ["Through its 8 O, Na shares edges with 8 Ag and 2 P, and corners with 8 Na and 4 P. Through its 4 O, Ag shares edges with 4 Na, and corners with 4 Ag (Ag–O–Ag 128°) and 4 P. Through its 4 O, P shares edges with 2 Na, and corners with 4 Na and 8 Ag.", "The Ag₃PO₄ in the mixture lies 12 meV per atom below a measured form, which is in space group P-43n (COD 1007043).", "No lower state came from starting with parallel or opposed spins.", "The band gap is indirect, from the zone-boundary point k = (1, 0, 0) to Γ. The least direct gap lies at a point near k = (0, 0, 0.13). Here k is in the reciprocal axes of the conventional cell."]}, "run_times": {"relaxation_and_ground_state": ["The learned potential PET-MAD, first guess at the structure, which DFT may not use (8 atoms): 14 s on 4 vCPUs (AMD EPYC).", "r²SCAN single point, 5 runs (8 atoms): from 7 s (5×5×5 k-mesh, light settings) to 14 s (8×8×8 k-mesh) on 4 vCPUs (Intel Xeon), summing to 51 s.", "r²SCAN relaxation (8 atoms, 192 k-points, 5 steps): 15 s on 4 vCPUs (Intel Xeon).", "r²SCAN single point with band energies, 3 runs (8 atoms, 6×6×6 k-mesh): from 10 s (bands at 16 k-points) to 36 s (bands at 147 k-points) on 4 vCPUs (Intel Xeon), summing to 56 s.", "Together these used 9.1 vCPU-minutes."]}}